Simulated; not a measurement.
{"material": "amorphous La₅₃Ti₄₇ oxide", "family": "optical oxide films and glasses", "design": {"base": "Ti", "second": "La", "second_percent": 53, "third": null, "third_percent": 0, "fourth": null, "fourth_percent": 0}, "nominal_atomic_percent": {"La": 19.38, "O": 63.44, "Ti": 17.18}, "method": "One cell of this glass, which learned potentials quenched from the melt and DFT then relaxed. One cell's values scatter about the glass's. Springs kept the hot anions from pairing. So fast a quench leaves more disorder than a real glass has, and the composition may really crystallise or unmix. VASP then calculated the cells in r²SCAN+rVV10 at one k-point, without spin. A cell counts as relaxed if no force is over 0.15 eV/Å. A learned potential proposes how the ions follow a strain or a field, and directions in which it slides are pinned. That can leave one cell's modulus a fifth too high. The moduli are Voigt's averages, an upper bound. Neighbours are counted within 1.32 times the cation's usual distance to its three nearest anions, and their means are over the cations. The mean bond length averages each kind of bond's median. The formation energy is from the elements' crystals and molecules, whose runs had their own cutoff and k-meshes, with no correction. The electrons' responses are plain r²SCAN's. The spectrum is of independent electrons on a finer mesh, with the empty bands raised by HSE06's shift. Tauc's line is fitted where α is 30,000 to 200,000 per cm, and no gap is given where it ends well below the cells' lowest transitions. The index is at 633 nm, from ε∞ in a finite field, with that spectrum's dispersion.", "check_against_measurements": {"summary": "Against measurements on dense films and bulk glasses of oxides and oxynitrides, this method's mean error, and its root-mean-square error in a change, were: density 1% low and 5% (45 cases); Young's modulus 18% low and 21% (29 cases); index 1% high and 3% (34 cases); dielectric constant κ 3% low and 37% (76 cases); Tauc gap 13% low and 23% (31 cases, and 1 with no value). Over amorphous materials of all sorts, they were 1% high and 2% for 50 bond lengths, and 1% high and 13% for 53 coordination numbers. No formation energy or thermal conductivity was compared.", "properties": {"density": {"bar": "met", "least_change_taken_as_resolved": "12%"}, "Young's modulus": {"bar": "missed, with an error in a change of 21% (23% among films), against a bar of 11% and 64% for predicting no change", "least_change_taken_as_resolved": "26%"}, "refractive index": {"bar": "missed, with an error in a change of 4.1% among films, against a bar of 3.5% and 19% for predicting no change", "least_change_taken_as_resolved": "7%"}, "dielectric constant κ": {"bar": "missed, with an error in a change of 37% (45% among films), against a bar of 15% and 90% for predicting no change", "least_change_taken_as_resolved": "57%"}, "Tauc gap": {"bar": "missed, with an error in a change of 23%, against a bar of 9% and 39% for predicting no change", "least_change_taken_as_resolved": "26%"}, "mean bond length": {"bar": "missed, with an error in a change of 2.7% among films, against a bar of 2% and 22% for predicting no change", "least_change_taken_as_resolved": "4%"}, "mean coordination number": {"bar": "missed, with an error in a change of 13% (15% among films), against a bar of 10% and 69% for predicting no change", "least_change_taken_as_resolved": "17%"}}}, "known_limit": "In the comparison with measurements, five of nine films with much La or Zr had a calculated κ of 1.6 to 1.8 times the measured one, though two of LaLuO₃ had a third too little. So a rise in κ that comes from adding either may not be real.", "atoms_in_the_cell": {"La": 20, "O": 64, "Ti": 17}, "density_g_per_cm3": 5.404, "youngs_modulus_gpa": 96.909, "mean_coordination": 6.514, "mean_bond_length_angstrom": 2.287, "formation_energy_ev_per_atom": -3.598, "bulk_modulus_gpa": 97.341, "shear_modulus_gpa": 36.321, "failures": [], "structure_from_the_learned_potential": {"cubic_cell_side_angstrom": 11.286, "positions_angstrom": {"La": [[3.635, 3.451, 10.533], [0.465, 8.93, 3.931], [11.175, 4.115, 0.631], [5.732, 0.224, 4.948], [11.181, 4.194, 7.921], [9.527, 0.184, 5.442], [8.116, 3.013, 10.208], [1.957, 11.1, 6.883], [5.023, 10.87, 8.871], [2.929, 6.343, 1.847], [6.028, 7.91, 11.097], [0.28, 0.979, 9.939], [5.767, 5.717, 7.639], [2.435, 10.255, 0.419], [8.344, 9.804, 2.25], [8.654, 3.694, 3.625], [5.988, 0.917, 1.177], [2.539, 2.011, 2.472], [10.764, 8.598, 7.805], [6.208, 6.817, 3.953]], "O": [[4.054, 6.756, 6.028], [4.663, 7.914, 2.362], [7.574, 7.191, 1.699], [10.013, 10.743, 9.027], [9.566, 6.284, 7.696], [2.214, 8.885, 2.409], [1.052, 3.278, 9.815], [10.705, 5.301, 2.979], [3.573, 3.702, 5.546], [8.128, 2.148, 5.39], [2.129, 11.064, 9.329], [4.126, 5.251, 3.741], [7.301, 0.789, 10.125], [5.134, 2.154, 3.434], [4.215, 10.78, 6.621], [3.754, 1.411, 0.508], [8.701, 9.627, 7.048], [4.192, 10.909, 2.742], [5.492, 8.679, 7.411], [6.951, 0.422, 7.314], [2.729, 8.717, 7.68], [0.01, 2.208, 6.282], [2.112, 1.213, 4.71], [0.05, 10.072, 6.032], [8.4, 0.938, 1.892], [7.13, 3.777, 8.082], [7.145, 9.686, 9.181], [0.226, 9.486, 11.277], [2.376, 2.154, 7.274], [1.407, 4.939, 6.282], [4.021, 4.287, 8.237], [5.049, 5.761, 0.744], [5.181, 9.002, 4.71], [5.556, 2.347, 6.182], [1.367, 3.801, 4.018], [7.282, 7.159, 8.788], [6.335, 4.774, 5.398], [6.458, 9.958, 0.883], [0.889, 0.802, 1.118], [4.171, 6.652, 9.364], [8.504, 6.137, 3.946], [2.18, 7.632, 11.257], [9.932, 8.127, 2.676], [10.012, 4.679, 5.545], [0.958, 7.343, 9.165], [6.44, 4.459, 2.867], [9.715, 7.736, 10.0], [2.319, 4.063, 1.142], [10.429, 10.952, 3.175], [7.713, 10.538, 4.306], [6.144, 3.245, 0.3], [1.751, 6.486, 4.149], [7.424, 5.56, 10.628], [7.479, 7.224, 6.148], [8.67, 4.646, 1.427], [8.916, 1.794, 8.168], [9.853, 4.691, 9.813], [4.58, 1.842, 8.889], [10.05, 2.05, 0.084], [2.682, 9.292, 4.983], [10.829, 6.492, 0.774], [4.073, 9.159, 10.259], [10.618, 2.565, 2.723], [10.651, 7.278, 5.441]], "Ti": [[6.623, 4.864, 1.029], [0.242, 7.76, 10.908], [8.258, 11.22, 8.781], [5.202, 3.733, 4.419], [1.591, 2.689, 5.574], [7.394, 2.272, 7.048], [10.3, 1.105, 1.837], [2.966, 5.515, 5.264], [8.84, 6.258, 9.522], [7.29, 8.593, 7.6], [0.303, 5.249, 4.509], [9.284, 6.527, 2.131], [9.153, 6.371, 5.773], [3.984, 8.756, 6.257], [4.116, 2.738, 7.38], [3.827, 9.266, 3.327], [2.923, 7.843, 9.422]]}}, "structure_relaxed_by_dft": {"cubic_cell_side_angstrom": 11.236, "positions_angstrom": {"La": [[3.66, 3.47, 10.488], [0.45, 8.872, 3.933], [11.149, 4.069, 0.625], [5.705, 0.232, 4.942], [11.105, 4.066, 7.882], [9.497, 0.205, 5.429], [8.082, 2.987, 10.184], [1.934, 11.064, 6.847], [4.988, 10.868, 8.871], [2.9, 6.318, 1.842], [6.022, 7.887, 11.016], [0.314, 0.915, 9.944], [5.764, 5.722, 7.616], [2.48, 10.203, 0.458], [8.308, 9.749, 2.246], [8.6, 3.649, 3.576], [5.968, 0.925, 1.199], [2.57, 2.003, 2.462], [10.709, 8.517, 7.763], [6.172, 6.809, 3.923]], "O": [[4.039, 6.736, 6.007], [4.634, 7.887, 2.358], [7.53, 7.146, 1.66], [9.992, 10.678, 8.98], [9.513, 6.212, 7.664], [2.188, 8.827, 2.404], [1.044, 3.239, 9.777], [10.638, 5.252, 2.955], [3.543, 3.682, 5.497], [8.063, 2.138, 5.344], [2.188, 11.031, 9.268], [4.108, 5.242, 3.731], [7.278, 0.772, 10.092], [5.128, 2.133, 3.414], [4.187, 10.744, 6.611], [3.755, 1.374, 0.462], [8.649, 9.651, 7.037], [4.127, 10.868, 2.696], [5.444, 8.648, 7.406], [6.897, 0.442, 7.287], [2.683, 8.68, 7.643], [11.231, 2.095, 6.201], [2.165, 1.197, 4.687], [0.039, 10.001, 6.021], [8.355, 0.991, 1.939], [7.123, 3.789, 8.048], [7.105, 9.647, 9.155], [0.245, 9.488, 11.197], [2.318, 2.191, 7.257], [1.376, 4.901, 6.249], [3.977, 4.315, 8.187], [4.99, 5.723, 0.72], [5.154, 8.978, 4.699], [5.521, 2.37, 6.15], [1.35, 3.777, 3.987], [7.278, 7.165, 8.753], [6.333, 4.767, 5.369], [6.435, 9.919, 0.879], [0.922, 0.812, 1.156], [4.192, 6.652, 9.324], [8.462, 6.118, 3.909], [2.188, 7.619, 11.203], [9.895, 8.081, 2.628], [9.944, 4.612, 5.511], [0.962, 7.31, 9.129], [6.393, 4.432, 2.842], [9.679, 7.682, 9.973], [2.317, 4.055, 1.135], [10.38, 10.881, 3.176], [7.66, 10.48, 4.279], [6.093, 3.23, 0.285], [1.73, 6.466, 4.135], [7.349, 5.504, 10.527], [7.447, 7.213, 6.127], [8.619, 4.619, 1.373], [8.896, 1.779, 8.107], [9.818, 4.643, 9.781], [4.578, 1.89, 8.843], [10.012, 2.0, 0.102], [2.658, 9.264, 4.961], [10.839, 6.452, 0.782], [4.066, 9.135, 10.222], [10.58, 2.547, 2.75], [10.579, 7.21, 5.417]], "Ti": [[6.573, 4.855, 1.008], [0.259, 7.744, 10.864], [8.241, 11.166, 8.735], [5.193, 3.725, 4.397], [1.575, 2.661, 5.522], [7.349, 2.282, 7.011], [10.262, 1.092, 1.861], [2.939, 5.504, 5.242], [8.808, 6.203, 9.472], [7.246, 8.593, 7.562], [0.281, 5.216, 4.499], [9.248, 6.476, 2.11], [9.082, 6.298, 5.747], [3.961, 8.723, 6.243], [4.067, 2.765, 7.339], [3.792, 9.231, 3.326], [2.919, 7.826, 9.37]]}}, "run_times": ["melt and quench on the learned potential PET-MAD-S 1.6 (with VASP's single points, to correct its pressure), 5 runs (101 to 104 atoms): 7,228 to 13,974 s each on 4 vCPUs (AMD EPYC).", "r²SCAN+rVV10 relaxation in VASP, 6 runs (96 to 104 atoms): 548 to 1,633 s each on 16 vCPUs (AMD EPYC, Intel Xeon).", "r²SCAN response to a field in VASP, 4 runs (101 to 104 atoms): 1,892 to 3,239 s each on 16 vCPUs (AMD EPYC, Intel Xeon).", "r²SCAN+rVV10 force constants in VASP, 4 runs (101 to 104 atoms): 1,033 to 2,162 s each on 16 vCPUs (AMD EPYC, Intel Xeon).", "r²SCAN+rVV10 elastic constants in VASP, 6 runs (96 to 104 atoms): 1,352 to 4,797 s each on 16 vCPUs (AMD EPYC, Intel Xeon).", "HSE06 levels in VASP, 4 runs (101 to 104 atoms): 408 to 583 s each on 16 vCPUs (AMD EPYC).", "r²SCAN optical spectrum in VASP, 4 runs (101 to 104 atoms): 1,147 to 2,322 s each on 16 vCPUs (AMD EPYC).", "melt and quench on the learned potential PET-MAD-S 1.6 (96 atoms): 8,817 s on 4 vCPUs (AMD EPYC)."]}